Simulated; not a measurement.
{"material": "amorphous SiO₂/largely crystalline HfO₂ with an oxide layer of 75% Li and 25% Dy", "family": "dipole layers between amorphous silica and largely crystalline hafnia", "design": {"dopant": "Li", "codopant": "Dy", "share": 25}, "added_cations_1e14_per_cm2": {"Dy": 1.81, "Li": 5.44}, "method": "Learned potentials made this structure. NEP89 quenched the two films, and PET-MAD relaxed them, and then, with every mass set to 25 u, melted the middle of the stack at 5000 K, held it at 3200 K for 4.5 ps, cooled it to 1400 K in 9 ps and then to 100 K, and relaxed it. r²SCAN in our DFT code at 500 eV (PAW, Γ point, dipole correction) then relaxed it for up to 12 steps, towards 0.12 eV/Å. Atoms tagged 0 stayed where the potentials put them, and those tagged 2 moved as one body. The undoped stacks' and crystalline oxides' values were calculated beforehand in our DFT code, with the same PAW files. A threshold shift is the vacuum step of a blank, which is the same stack with a layer of HfO₂, less this stack's. The learned potential is poor for open 4f shells, so it melted Y in place of Dy, and only the DFT relaxation tells the two apart. There Dy is trivalent, with its 4f electrons held in the core, so their levels are left out of the gap.", "check_against_measurements": "This method missed its check: for six elements, differences between mean shifts were 0.32 V off, where 0.25 was allowed and predicting no change gives 0.44. That supports a large change's direction, and not its size. The other quantities are unchecked. Measured with Dy alone, in other stacks: about −0.25 V from a 1 nm cap, of which an unknown share reached the interface (Van Elshocht et al., Journal of Vacuum Science and Technology B 27, 209, 2009). No measured shift was compared for Li.", "limits": "There is no silicon channel, gate metal or fixed charge, and the layer was put at the interface by hand. The potentials have no explicit long-range electrostatics. PET-MAD's energies favour large dipoles more than r²SCAN's do, so it probably exaggerates differences between layers. The slab's free faces can set its gap. The melt's height is fixed by an assumed volume for each oxide, which the added thickness mostly repeats.", "note": "This is one small glass. Its step scatters from glass to glass by 0.6 to 1.2 V, depending on the layer, so only the mean of many is a prediction. A state's shares are as our DFT code divides it among the atoms, and another division would give other shares.", "caution": "Some of these results are doubtful; see the notes after them.", "zero_of_the_shifts": "The blank only adds HfO₂ to HfO₂, which should shift nothing, yet its vacuum step lies 0.26 ± 0.05 V from that of the stack with no layer, for an unknown cause. So the zero of these shifts is unsure by about that much, and those from the blank were mostly more negative than the measured ones.", "threshold_shift_of_all_cells_V": {"mean": -0.707, "standard_error": 0.075, "cells": 128, "mean_from_the_stack_with_no_layer": -0.443}, "r2SCAN": {"vacuum_step_hafnia_less_silica_eV": 0.211, "slab_gap_eV": 3.807, "highest_filled_state_shares": {"O": 0.95, "Si": 0.0, "Hf": 0.04, "Li": 0.0, "Dy": 0.0}, "lowest_empty_state_shares": {"O": 0.62, "Si": 0.36, "Hf": 0.0, "Li": 0.02, "Dy": 0.01}, "threshold_shift_V": -1.6, "largest_force_left_eV_per_angstrom": 1.063, "dopants": {"Dy": {"effective_coordination_number": 4.82, "oxygen_bond_angstrom": 2.257, "share_of_its_oxygens_on_Si": 0.64, "share_of_its_oxygens_on_Hf": 0.45}, "Li": {"effective_coordination_number": 2.96, "oxygen_bond_angstrom": 1.938, "share_of_its_oxygens_on_Si": 0.53, "share_of_its_oxygens_on_Hf": 0.47}}, "Si_O_Si_bridges": 45, "oxygens_on_one_Si": 7, "O_O_bonds": 0}, "structure_from_the_learned_potentials": {"cell_angstrom": [10.5, 10.5, 28.0], "elements": "O O O Si O O Si Si O O O O O O Si O O Si Si O O O Si O O Si Si Si Si O O O Si Si O O O O O O O O O Si O Si O O O O O O Si Si Si O Si O Si O Si O O Si O Si Si O O O O O O O Hf O O O Hf O O O Hf O O O O Hf Hf Hf O Hf Hf Hf O Hf Hf O Hf O Hf Hf O O O Hf Hf O O O O O Hf O O O Hf O O O Hf Hf O Hf O Hf Hf O O O O O O O O O Hf O O O O O O O Li Dy Li O Li O Li O O Dy Li O Li O", "tags": "00101011101100111000011000001111010101111000110011001100011111110000110021212221121112122211212111211121221221111212221222212111111222112222121211111111111111", "positions_angstrom": [[1.993, 1.491, 9.019], [4.124, 2.274, 7.622], [9.737, 9.301, 13.189], [9.264, 4.665, 6.098], [1.62, 8.026, 12.818], [5.684, 2.677, 5.591], [5.494, 10.451, 9.544], [5.967, 4.814, 10.753], [8.892, 10.11, 10.887], [8.797, 4.752, 7.653], [3.289, 7.879, 10.82], [0.662, 5.596, 9.594], [2.145, 7.383, 8.082], [10.11, 0.345, 8.775], [8.304, 5.617, 12.741], [7.683, 6.978, 13.406], [3.043, 3.766, 9.877], [0.971, 0.713, 8.012], [4.201, 2.12, 6.016], [4.209, 0.537, 5.654], [8.827, 8.846, 6.108], [8.513, 1.189, 13.133], [8.487, 0.153, 9.421], [0.707, 1.694, 6.729], [6.186, 9.282, 6.087], [2.077, 8.446, 6.85], [9.853, 7.606, 6.417], [4.667, 9.713, 6.475], [8.561, 10.227, 12.516], [5.097, 6.191, 10.494], [9.339, 5.532, 11.462], [6.684, 4.649, 9.308], [0.854, 7.152, 9.047], [10.173, 4.586, 10.457], [7.365, 2.613, 7.722], [8.579, 4.53, 13.9], [4.688, 10.034, 8.064], [4.549, 0.93, 10.472], [2.011, 10.236, 11.402], [0.817, 8.119, 10.304], [5.214, 3.432, 11.047], [10.065, 7.369, 8.044], [2.804, 2.816, 5.443], [7.881, 3.848, 8.639], [6.941, 0.787, 9.842], [6.511, 8.129, 13.537], [1.689, 9.894, 7.454], [1.978, 3.761, 7.72], [0.726, 3.553, 11.213], [6.948, 4.976, 12.004], [3.549, 8.567, 6.174], [7.71, 10.076, 8.111], [4.568, 2.055, 11.686], [2.358, 3.803, 11.416], [2.926, 2.761, 8.589], [8.186, 3.61, 5.425], [1.425, 3.113, 6.335], [5.643, 8.94, 10.197], [0.171, 8.09, 13.648], [10.209, 6.556, 13.631], [4.891, 7.76, 11.006], [5.938, 8.231, 15.001], [7.171, 9.48, 12.929], [1.944, 8.706, 11.35], [9.304, 6.249, 5.681], [7.235, 2.443, 6.099], [7.643, 9.903, 6.5], [7.726, 0.898, 5.809], [9.073, 3.559, 9.76], [2.659, 5.147, 12.181], [0.268, 4.088, 5.764], [0.856, 7.983, 5.866], [8.506, 4.667, 22.523], [9.613, 8.163, 18.833], [1.962, 2.914, 22.147], [1.578, 9.996, 16.981], [8.504, 1.168, 22.518], [0.49, 9.916, 20.761], [9.877, 8.165, 21.048], [4.392, 1.157, 18.916], [6.896, 9.839, 16.895], [0.488, 2.917, 20.759], [5.688, 8.165, 17.051], [5.267, 7.748, 12.556], [9.586, 4.664, 18.899], [3.213, 9.922, 20.563], [1.855, 8.166, 18.672], [1.962, 9.916, 22.149], [1.963, 6.414, 22.142], [7.213, 6.415, 22.15], [5.682, 4.245, 14.996], [3.069, 2.894, 18.426], [4.629, 8.167, 21.045], [3.018, 9.906, 18.454], [3.257, 8.167, 22.515], [8.237, 9.848, 18.44], [8.236, 6.339, 18.356], [4.373, 9.924, 16.923], [7.209, 2.915, 22.147], [5.266, 1.845, 13.093], [8.384, 2.902, 18.48], [0.506, 4.574, 17.028], [0.814, 1.166, 22.575], [9.647, 2.864, 16.921], [3.257, 4.665, 22.513], [9.876, 1.166, 21.047], [0.477, 1.153, 17.403], [6.065, 8.169, 22.575], [5.738, 2.914, 20.757], [4.491, 2.819, 16.903], [9.654, 1.134, 18.952], [7.147, 1.252, 18.546], [5.66, 1.033, 17.184], [3.215, 6.417, 20.559], [6.833, 1.719, 15.733], [5.741, 6.417, 20.761], [4.624, 1.165, 21.047], [0.816, 4.668, 22.573], [9.553, 10.015, 16.885], [8.464, 9.916, 20.564], [7.212, 9.916, 22.147], [9.874, 4.666, 21.048], [8.507, 8.166, 22.521], [5.513, 4.789, 16.852], [0.816, 8.163, 22.574], [3.011, 6.422, 18.415], [0.435, 8.232, 17.182], [4.23, 6.432, 16.71], [1.869, 4.649, 18.543], [1.884, 1.163, 18.849], [7.11, 8.087, 18.61], [8.463, 6.416, 20.565], [0.491, 6.415, 20.753], [6.064, 4.665, 22.572], [0.797, 8.237, 15.135], [1.632, 6.495, 16.836], [4.628, 4.665, 21.043], [6.063, 1.165, 22.574], [3.21, 2.911, 20.56], [3.255, 1.167, 22.523], [4.376, 4.71, 18.811], [8.46, 2.919, 20.563], [1.669, 2.739, 16.915], [5.743, 9.917, 20.754], [1.461, 1.311, 11.061], [7.117, 2.794, 13.932], [10.421, 4.647, 13.801], [2.956, 2.4, 11.998], [4.399, 2.837, 14.82], [6.861, 6.414, 16.768], [3.132, 5.948, 10.473], [7.103, 4.376, 18.118], [9.579, 6.361, 16.854], [2.144, 6.364, 14.646], [8.314, 6.167, 15.333], [1.14, 4.628, 15.116], [7.989, 0.155, 15.534], [4.392, 8.114, 18.824]]}, "structure_after_r2SCAN": {"cell_angstrom": [10.5, 10.5, 28.0], "elements": "O O O Si O O Si Si O O O O O O Si O O Si Si O O O Si O O Si Si Si Si O O O Si Si O O O O O O O O O Si O Si O O O O O O Si Si Si O Si O Si O Si O O Si O Si Si O O O O O O O Hf O O O Hf O O O Hf O O O O Hf Hf Hf O Hf Hf Hf O Hf Hf O Hf O Hf Hf O O O Hf Hf O O O O O Hf O O O Hf O O O Hf Hf O Hf O Hf Hf O O O O O O O O O Hf O O O O O O O Li Dy Li O Li O Li O O Dy Li O Li O", "tags": "00101011101100111000011000001111010101111000110011001100011111110000110021212221121112122211212111211121221221111212221222212111111222112222121211111111111111", "positions_angstrom": [[1.993, 1.491, 9.019], [4.124, 2.274, 7.622], [9.914, 9.083, 13.15], [9.264, 4.665, 6.098], [1.466, 7.35, 12.535], [5.684, 2.677, 5.591], [5.528, 10.343, 9.559], [6.13, 4.63, 10.873], [8.967, 9.804, 10.791], [8.797, 4.752, 7.653], [3.313, 7.57, 10.716], [0.731, 5.598, 9.568], [2.145, 7.383, 8.082], [10.11, 0.345, 8.775], [8.491, 5.504, 12.758], [7.416, 6.772, 12.789], [3.092, 3.742, 9.875], [0.971, 0.713, 8.012], [4.201, 2.12, 6.016], [4.209, 0.537, 5.654], [8.827, 8.846, 6.108], [8.835, 1.008, 12.904], [8.529, 0.036, 9.434], [0.707, 1.694, 6.729], [6.186, 9.282, 6.087], [2.077, 8.446, 6.85], [9.853, 7.606, 6.417], [4.667, 9.713, 6.475], [8.744, 10.004, 12.426], [5.326, 6.079, 10.779], [9.462, 5.528, 11.404], [6.668, 4.586, 9.327], [0.854, 7.152, 9.047], [10.25, 4.558, 10.417], [7.365, 2.613, 7.722], [8.781, 4.304, 13.86], [4.688, 10.034, 8.064], [4.566, 0.814, 10.466], [2.35, 9.818, 11.896], [0.874, 8.256, 10.191], [5.24, 3.306, 11.062], [10.065, 7.369, 8.044], [2.804, 2.816, 5.443], [7.881, 3.848, 8.639], [6.989, 0.645, 9.928], [6.565, 8.03, 13.386], [1.689, 9.894, 7.454], [1.978, 3.761, 7.72], [0.809, 3.586, 11.242], [7.281, 4.451, 11.959], [3.549, 8.567, 6.174], [7.71, 10.076, 8.111], [4.652, 1.918, 11.705], [2.446, 3.689, 11.434], [2.926, 2.761, 8.589], [8.186, 3.61, 5.425], [1.425, 3.113, 6.335], [5.628, 8.798, 10.134], [0.208, 7.741, 13.56], [9.767, 6.446, 13.644], [4.912, 7.665, 11.051], [6.248, 7.962, 14.919], [7.312, 9.38, 12.877], [2.011, 8.384, 11.376], [9.304, 6.249, 5.681], [7.235, 2.443, 6.099], [7.643, 9.903, 6.5], [7.726, 0.898, 5.809], [9.14, 3.543, 9.708], [2.929, 4.973, 12.209], [0.268, 4.088, 5.764], [0.856, 7.983, 5.866], [9.302, 4.333, 22.306], [10.392, 7.86, 18.616], [2.758, 2.58, 21.93], [2.331, 9.629, 16.718], [9.3, 0.834, 22.301], [1.287, 9.581, 20.544], [10.673, 7.83, 20.831], [5.158, 0.831, 18.725], [7.658, 9.524, 16.663], [1.285, 2.582, 20.542], [6.409, 7.85, 16.93], [5.077, 7.982, 12.623], [10.376, 4.308, 18.681], [4.01, 9.588, 20.346], [2.608, 7.844, 18.476], [2.759, 9.581, 21.932], [2.759, 6.08, 21.926], [8.01, 6.08, 21.934], [6.027, 3.983, 14.839], [3.816, 2.582, 18.22], [5.425, 7.833, 20.828], [3.768, 9.587, 18.246], [4.053, 7.833, 22.298], [9.005, 9.535, 18.222], [8.959, 5.995, 18.184], [5.124, 9.632, 16.765], [8.006, 2.58, 21.93], [5.348, 1.637, 13.092], [9.155, 2.57, 18.262], [1.218, 4.277, 16.832], [1.61, 0.832, 22.358], [10.414, 2.544, 16.691], [4.053, 4.33, 22.296], [10.673, 0.831, 20.83], [1.249, 0.842, 17.13], [6.862, 7.835, 22.358], [6.535, 2.58, 20.54], [5.23, 2.48, 16.762], [10.454, 0.822, 18.714], [7.926, 0.924, 18.348], [6.417, 0.726, 16.999], [4.012, 6.082, 20.342], [7.566, 1.543, 15.586], [6.537, 6.083, 20.544], [5.42, 0.83, 20.83], [1.612, 4.334, 22.356], [10.309, 9.724, 16.661], [9.261, 9.581, 20.347], [8.008, 9.581, 21.93], [10.671, 4.331, 20.831], [9.303, 7.831, 22.304], [6.21, 4.497, 16.692], [1.612, 7.828, 22.357], [3.745, 6.114, 18.224], [1.167, 7.91, 17.007], [5.006, 6.142, 16.633], [2.621, 4.347, 18.304], [2.642, 0.85, 18.565], [7.895, 7.771, 18.431], [9.26, 6.081, 20.348], [1.287, 6.08, 20.536], [6.861, 4.331, 22.355], [1.105, 7.761, 14.887], [2.401, 6.219, 16.573], [5.424, 4.331, 20.826], [6.859, 0.83, 22.357], [4.006, 2.577, 20.343], [4.052, 0.833, 22.306], [5.136, 4.369, 18.614], [9.257, 2.585, 20.346], [2.446, 2.467, 16.615], [6.539, 9.582, 20.538], [1.932, 0.844, 11.158], [7.367, 2.568, 13.691], [10.624, 4.327, 13.699], [3.01, 2.243, 11.942], [4.676, 2.613, 14.842], [7.602, 6.108, 16.556], [3.383, 5.683, 10.337], [7.881, 4.066, 17.92], [10.324, 5.996, 16.713], [2.716, 6.116, 14.344], [9.036, 5.687, 15.333], [1.52, 4.509, 14.818], [8.767, 0.015, 15.376], [5.151, 7.818, 18.654]]}, "notes_on_the_results": {"known_limit": "Where our DFT code holds a lanthanide's 4f shell in the core, it uses pslibrary's PAW files with an added f projector. That projector was set by agreement with VASP, so a repeat in VASP isn't wholly independent. "}, "run_times": ["melt and quench of 2 cells with the learned potential PET-MAD, 64 runs (158 atoms): 2,567 to 4,824 s each on 4 vCPUs (AMD EPYC, Intel Xeon).", "r²SCAN relaxation in our DFT code, 128 runs (158 atoms): 110 to 700 s each on 16 vCPUs (AMD EPYC, Intel Xeon).", "HSE06 single point in our DFT code, 4 runs (158 atoms): 462 to 659 s each on 16 vCPUs (AMD EPYC)."]}